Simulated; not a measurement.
{"formula": "Na3Tl2InI6", "space_group": "C2/m", "property": "relaxed structure and formation energy", "method": {"name": "r²SCAN+rVV10", "program": "our DFT code"}, "notes": ["A learned potential took the relaxation's first steps, and DFT finished it. No distortion of lower symmetry was looked for, except any that an order of spins or orbitals brings, so the crystal may be unstable against one.", "The values with spin–orbit coupling rest on a further run, with no atom moved. All the others leave it out. In our tests on six compounds, our DFT code and VASP differed by 0.01 eV per atom on average in the coupling's effect on the formation energy.", "The hull is built from a list of measured and predicted phases of these elements, in the same method. Most of those were relaxed by a learned potential and then loosely by DFT, which in a few left the potential's cell as it was.", "Without spin–orbit coupling, which lowers free atoms of Tl, Pb, Bi and Po, the cohesive energy is too high.", "A label such as Na1 counts that element's sites, in the structure's order.", "The formation energy is relative to bcc Na, hcp Tl, fcc In and solid I₂.", "Our list of phases has no other structure of this formula, so none was compared.", "Without spin–orbit coupling, the gap in r²SCAN+rVV10 of a halide of Tl or Pb is typically about 10% too narrow.", "With spin–orbit coupling a gap in r²SCAN+rVV10 is usually too narrow, so it needn't be nearer the real one than the gap without."], "values": {"formation_energy_eV_per_atom": -1.038, "energy_above_hull_meV_per_atom": 27, "cohesive_energy_eV_per_atom": 2.66, "band_gap_eV": 2.56, "gap_is_direct": false, "least_direct_gap_eV": 2.81, "density_g_per_cm3": 5.04, "volume_Å3_per_atom": 37.2, "magnetic_order": "none", "formation_energy_with_spin_orbit_eV_per_atom": -0.999, "band_gap_with_spin_orbit_eV": 2.36, "least_direct_gap_with_spin_orbit_eV": 2.54, "dimensions_of_bonding": 3, "is_polar": false, "nearest_neighbours_Å": {"Na–I": 3.22, "In–I": 3.46, "Tl–I": 3.47}, "neighbours": {"Na1 and Na2": "6 I at 3.22 to 3.23 Å [NaI₆ octahedron]", "Tl": "6 I (5 at 3.47 and 1 at 3.48 Å) [TlI₆ octahedron, angles 84 to 96°]", "In": "6 I at 3.46 Å [InI₆ octahedron, angles 84 to 96°]", "I1": "3 Na at 3.22 Å and 3 Tl (2 at 3.47 and 1 at 3.48 Å)", "I2": "3 Na at 3.22 Å, 1 In at 3.46 Å and 2 Tl at 3.47 Å", "I3": "3 Na (1 at 3.22 and 2 at 3.23 Å), 2 In at 3.46 Å and 1 Tl at 3.47 Å"}, "lowest_mixture_of_other_formulas": [{"formula": "NaI", "space_group": "Fm-3m", "share_of_atoms": 0.5, "formation_energy_eV_per_atom": -1.472, "structure_is_from": "the Materials Project"}, {"formula": "TlI", "space_group": "Cmcm", "share_of_atoms": 0.333, "formation_energy_eV_per_atom": -0.724, "structure_is_from": "the Materials Project"}, {"formula": "InI", "space_group": "Cmcm", "share_of_atoms": 0.167, "formation_energy_eV_per_atom": -0.522, "structure_is_from": "the Materials Project"}], "energy_above_that_mixture_meV_per_atom": 27}, "structure": {"cell": {"a": 20.812, "b": 4.647, "c": 9.597, "beta": 105.89}, "sites": [["Na", "2a", 0, 0, 0], ["Na", "4i", 0.3332, 0, 0.6667], ["Tl", "4i", 0.3336, 0, 0.1671], ["In", "2c", 0, 0, 0.5], ["I", "4i", 0.1606, 0, 0.0983], ["I", "4i", 0.1722, 0, 0.5678], ["I", "4i", 0.4939, 0, 0.7636]], "relaxed_in": "r²SCAN+rVV10", "before_relaxation": {"source": "a calculated one from the Alexandria database", "space_group": "C2/m", "cell": {"a": 21.122, "b": 4.774, "c": 9.71, "beta": 104.69}, "sites": [["Na", "2a", 0, 0, 0], ["Na", "4i", 0.3334, 0, 0.6677], ["Tl", "4i", 0.3335, 0, 0.1682], ["In", "2c", 0, 0, 0.5], ["I", "4i", 0.1607, 0, 0.0969], ["I", "4i", 0.1718, 0, 0.5677], ["I", "4i", 0.4944, 0, 0.7626]]}}, "notes_on_the_results": {"notes": ["Through its 6 I, Na1 shares edges with 6 Na, 4 Tl and 2 In, and corners with 2 Tl and 4 In. Through its 6 I, Na2 shares edges with 6 Na, 4 Tl and 2 In, and corners with 5 Tl and 1 In. Through its 6 I, Tl shares edges with 6 Na, 4 Tl and 2 In, and corners with 6 Na. Through its 6 I, In shares edges with 6 Na, 4 Tl and 2 In, and corners with 6 Na.", "No moments survive from a start with parallel spins.", "The band gap is indirect, from the zone-boundary point k = (1, 0, −0.5) to the zone-boundary point k = (1, 0, 0). The least direct gap lies at a point near k = (1, 0, −0.29). Here k is in the reciprocal axes of the conventional cell."], "on_the_method": {"known_error": "On compounds with a large volume per atom in our tests, it missed measured formation enthalpies by 0.06 eV per atom and volumes by 1.7% on average. Its competing phases and elements may have used any of our builds. Put on one zero, their energies agreed within 0.13 meV per atom in nine of ten, but about one magnetic run in fifty ended in another state."}}, "run_times": {"relaxation_and_ground_state": ["The learned potential PET-MAD, first guess at the structure, which DFT may not use (12 atoms): 10 s on 4 vCPUs (AMD EPYC).", "Our DFT code, r²SCAN+rVV10 single point, 2 runs (12 atoms): 15 s (15 k-points) and 17 s (24 k-points, spin-polarised) on 4 vCPUs (Intel Xeon).", "Our DFT code, r²SCAN+rVV10 relaxation, 2 runs (12 atoms): 9 s (24 k-points, 5 steps) and 17 s (96 k-points, 2 steps) on 16 vCPUs (Intel Xeon).", "Our DFT code, r²SCAN+rVV10 single point with band energies, 2 runs (12 atoms, 24 k-points): 13 s (bands at 75 k-points) and 14 s (bands at 61 k-points) on 16 vCPUs.", "Our DFT code, r²SCAN+rVV10 single point with band energies (12 atoms, 24 k-points, bands at 11 k-points): 8 s on 4 vCPUs (AMD EPYC).", "Our DFT code, r²SCAN+rVV10+SOC single point with band energies, 2 runs (12 atoms, 15 k-points): 15 s (with a search for the band edges over many further k-points) and 25 s (bands at 12 k-points) on 16 vCPUs (Intel Xeon).", "Together these used 28 vCPU-minutes."]}}